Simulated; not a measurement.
{"subject": "Segregation of Mg to the coincidence interface of Mo(110) with bcc Ta(110)", "series": ["Guests at the coincidence interface of Mo(110) with bcc Ta(110), in which the guest changes", "Mg at the interfaces of Mo (bcc), in which the other material or the faces that meet changes"], "method": "Plane-wave PAW r²SCAN, at a cutoff of 450 eV, with no spin–orbit coupling, zero-point energy or entropy. The periodic cell has 87 sites and one guest for every 0.63 nm² of the interface, 8.2 Å from its images. Its size is fixed, and its second interface, whose atoms are held, is 13.6 Å away across the Mo. The learned potential PET-MAD proposed forms at the interface from 34 starts. r²SCAN relaxed 8 of those forms, mostly the likeliest to be lowest. The perfect crystal, in a cell of 128 sites, was searched likewise. The starts had the guest both on sites and in holes, and an atom that it replaces goes to the perfect crystal. The interface has more symmetry than the whole cell, so some of the forms that were relaxed may be near copies. Only the lowest of any that match is listed. A guest beside a vacancy wasn't tried, and a large one may lie lower there. Nor was it tried on the sites of the Ta or inside that, where it may lie lower. Relaxations ran to 0.015 eV/Å, looser than the program's default, on 6 k-points with a Gaussian smearing of 0.25 eV. Each energy is a single point on 38 k-points, at a smearing of 0.15 eV, with a search for lower electronic states, extrapolated to no smearing. In those the program solves a few k-points and interpolates to the rest, which isn't its default, and the search's trials take a coarser mesh. The other cells' meshes are about as dense. The other methods are such single points on r²SCAN's lowest structures, scaled to their own volume of Mo: PBEsol (300 eV, lengths × 0.9932) and RPBE (300 eV, lengths × 1.008). Neighbours are an element's atoms up to 1.25 times as far as its nearest. A segregation energy is a form's energy less that of the guest's lowest form in the perfect crystal, so a negative one means that the interface binds it. Whether the guest would dissolve or precipitate isn't tested.", "known_errors": "In our tests on 6 cases at interfaces, twice the area moved the lowest segregation energy by 0.04 eV on average (8% of the mean size, and at most 0.11 eV), and the change in the work of separation by 0.07 eV on average (8% of the mean size, and at most 0.18 eV). Harder searches on other potentials found a form over 0.05 eV lower, in the bulk or at the interface, in none of 20 random cases, and on the faces in 4 of 20. None of those tests had a compound wire or SiO2. ", "lab_check": "Too few measurements could be compared to pass or fail our segregation energies at interfaces. Against the only one, a loosely measured enthalpy at Al's interface with Al₂O₃, r²SCAN bound the guest too weakly, by 57% of the measured size.", "clean_interface": {"method": "r²SCAN", "surface_cells_of_wire_and_partner": [9, 8], "angle_between_their_shortest_lattice_vectors_deg": 19.5, "wire_strain_percent": 0, "partner_principal_strains_percent": [1.1, 1.1], "wire_thickness_A": 13.6, "partner_thickness_A": 9.3, "wire_atoms_in_a_full_layer": 9, "wire_atoms_added_at_the_interface": 1, "wires_outer_layers": [{"atoms": 1, "spacing_from_the_partners_first_layer_A": 0.08}, {"atoms": 9, "spacing_from_the_partners_first_layer_A": 2.32}], "pairs_across_the_interface": {"Mo-Ta": {"shortest_A": 2.66, "within_3.89_A": {"pairs_per_nm2": 64.9, "mean_A": 3.0}}}, "work_of_separation_J_m2": 5.29, "parted_face": "The faces keep the interface's own arrangement or number of atoms, so they aren't both perfect.", "work_of_adhesion_against_a_perfect_face_J_m2": 5.01, "work_of_parting_one_layer_within_the_wire_J_m2": 6.02, "found_by": "learned potentials' searches over translations and the number of the wire's atoms, with the lowest forms relaxed in r²SCAN. The orientation and termination were chosen, and the interface was kept sharp."}, "doubts": ["Some of these results are doubtful; see the notes after them."], "in_the_perfect_crystal": [{"form": "in place of Mo", "r²SCAN": {"site_without_the_guest": {"neighbours": "14 Mo at a mean 2.91 Å", "Voronoi_volume_A3": 15.6}, "guest_to_neighbours_A": {"Mo": [2.78, 2.78, 2.78, 2.78, 2.78, 2.78, 2.78, 2.78, 3.12, 3.12, 3.12, 3.12, 3.12, 3.12]}, "guest_Voronoi_volume_A3": 16.1, "largest_move_of_the_host_A": 0.05, "guest_Bader_charge_e": 1.56}}], "at_the_interface": [{"form": "in place of Mo, 3.5 Å from the plane", "r²SCAN": {"site_without_the_guest": {"neighbours": "14 Mo at a mean 2.90 Å", "Voronoi_volume_A3": 15.5}, "guest_to_neighbours_A": {"Mo": [2.76, 2.77, 2.77, 2.77, 2.77, 2.77, 2.77, 2.78, 3.1, 3.1, 3.11, 3.11, 3.12, 3.13]}, "guest_Voronoi_volume_A3": 16.0, "largest_move_of_the_host_A": 0.06, "guest_Bader_charge_e": 1.56, "segregation_energy_eV": 0.14}}, {"form": "in place of Mo, 3.5 Å from the plane (the tightest site)", "r²SCAN": {"site_without_the_guest": {"neighbours": "14 Mo at a mean 2.90 Å", "Voronoi_volume_A3": 15.5}, "guest_to_neighbours_A": {"Mo": [2.77, 2.77, 2.77, 2.77, 2.77, 2.78, 2.78, 2.78, 3.1, 3.11, 3.12, 3.12, 3.13, 3.13]}, "guest_Voronoi_volume_A3": 16.1, "largest_move_of_the_host_A": 0.06, "guest_Bader_charge_e": 1.56, "segregation_energy_eV": 0.2}}, {"form": "in place of Mo, 3.5 Å from the plane", "r²SCAN": {"site_without_the_guest": {"neighbours": "14 Mo at a mean 2.91 Å", "Voronoi_volume_A3": 15.6}, "guest_to_neighbours_A": {"Mo": [2.76, 2.77, 2.77, 2.77, 2.78, 2.78, 2.78, 2.78, 3.11, 3.12, 3.12, 3.12, 3.13, 3.14]}, "guest_Voronoi_volume_A3": 16.1, "largest_move_of_the_host_A": 0.06, "guest_Bader_charge_e": 1.56, "segregation_energy_eV": 0.27}}, {"form": "in place of Mo, 1.0 Å from the plane, towards the Ta (the roomiest site)", "r²SCAN": {"site_without_the_guest": {"neighbours": "4 Mo at a mean 2.96 Å and 7 Ta at a mean 2.81 Å", "Voronoi_volume_A3": 16.6}, "guest_to_neighbours_A": {"Mo": [2.66, 2.72, 3.06, 3.07], "Ta": [2.73, 2.73, 2.75, 2.77, 2.77, 2.89, 3.17]}, "guest_Voronoi_volume_A3": 16.7, "largest_move_of_the_host_A": 0.19, "guest_Bader_charge_e": 1.51, "segregation_energy_eV": 0.46}}], "lowest_form": {"segregation_energy_eV": {"r²SCAN": 0.14, "PBEsol": 0.14, "RPBE": 0.14}, "agreement": "The methods agree on the sign. In r²SCAN, PBEsol and RPBE the guest prefers the bulk. They span 0.00 eV, or 0% of the largest."}, "cohesion": {"method": "The cell is parted between its two materials by 13 Å of vacuum, with a dipole correction, and relaxed. The change in the work of separation is the guest's energy on the faces less that in its lowest form at the interface (Rice and Wang's measure), so a positive one strengthens it and a negative one embrittles it. This is ideal brittle parting, with no plasticity, and it matters only as far as the guest gathers there. r²SCAN relaxed 3 of the potential's forms on the faces. The two materials stay joined at the cell's second interface.", "lab_check": "This sort missed its lab check, of the sign of a guest's effect on adhesion. With the guest in the lowest form that counted on either face, r²SCAN (in some cases r²SCAN+rVV10) had the right sign in 12 of 13 cases where it lowers a measured adhesion, and in 6 of 11 where it raises one (3 of 11 before we found values on oxides' faces unsound, and stopped counting them). With the guest kept on the wire's face those were 9 of 13 and 9 of 11. Most of the measurements are loose, and a bare face can be far more reactive than a real one.", "with_the_guest_on_the_face_of_the_wire": {"form": "in place of Mo, 0.4 Å beyond the outermost plane of the face of Mo, which is only of adatoms", "r²SCAN": {"site_without_the_guest": {"neighbours": "4 Mo at a mean 2.58 Å"}, "guest_off_that_site_A": 0.44, "guest_to_neighbours_A": {"Mo": [2.77, 2.77, 3.12, 3.13]}, "largest_move_of_the_host_A": 0.07, "guest_Bader_charge_e": 1.02, "change_in_work_function_eV": -0.25, "segregation_energy_eV": -2.28}, "change_in_work_of_separation_eV_per_guest": {"r²SCAN": -2.41, "PBEsol": -2.6, "RPBE": -2.18}, "at_this_coverage": {"r²SCAN": {"J_m2": -0.61, "percent_of_the_clean_work": -11.6}}, "agreement": "The methods agree on the sign. In r²SCAN, PBEsol and RPBE it lowers the work of separation of the interface. They span 0.42 eV, or 16% of the largest."}, "with_the_guest_on_the_face_of_the_other_material": {"form": "added, 2.3 Å beyond the outermost plane of the face of Ta", "r²SCAN": {"guest_to_neighbours_A": {"Ta": [2.88, 2.88, 3.23, 3.25]}, "largest_move_of_the_host_A": 0.07, "guest_Bader_charge_e": 0.98, "change_in_work_function_eV": -1.12, "segregation_energy_eV": -1.19}, "change_in_work_of_separation_eV_per_guest": {"r²SCAN": -1.32, "PBEsol": -1.32, "RPBE": -1.22}, "at_this_coverage": {"r²SCAN": {"J_m2": -0.33, "percent_of_the_clean_work": -6.3}}, "agreement": "The methods agree on the sign. In r²SCAN, PBEsol and RPBE it lowers the work of this parting, which isn't the easiest. They span 0.10 eV, or 8% of the largest."}}, "structure": {"about": "The lowest form at the interface, relaxed in r²SCAN, in Å, from the guest outwards. The interface is normal to z.", "cell": [[8.186, 0.0, 0.0], [-2.729, 7.718, 0.0], [-0.627, 1.257, 22.919]], "atoms": "Mg 0.00 0.00 0.00; Mo 0.92 1.30 2.26; Mo -0.93 -1.31 -2.25; Mo 0.93 1.31 -2.25; Mo -0.92 -1.31 2.25; Mo -0.93 2.61 0.01; Mo 2.77 0.00 0.01; Mo 0.92 -2.62 0.02; Mo -2.78 0.00 0.02; Mo -1.78 1.25 2.21; Mo 1.77 -1.26 2.21; Mo 1.81 -1.27 -2.18; Mo -1.81 1.28 -2.18; Mo 1.80 2.55 0.02; Mo -1.81 -2.56 0.03; Mo -0.01 -3.85 -2.21; Mo 3.63 1.29 -2.21; Mo 0.00 0.00 -4.45; Mo 3.64 -2.58 0.03; Mo -3.65 2.57 0.03; Mo -0.01 3.86 2.24; Mo -3.65 -1.28 2.24; Ta -0.01 -0.02 4.62; Mo -2.73 0.01 -4.44; Mo 0.92 -2.57 -4.45; Mo -2.72 3.85 2.24; Mo 2.74 -3.86 -2.21; Mo 2.74 0.00 -4.44; Mo 4.55 -1.29 -2.21; Mo -0.91 2.58 -4.45; Mo -4.54 1.28 2.24; Ta -2.70 -0.13 4.54; Ta 0.77 -2.59 4.55; Ta 2.69 0.09 4.58; Ta -0.81 2.56 4.58; Mo -1.82 -2.56 -4.44; Mo 1.82 2.58 -4.44; Mo -1.90 -2.68 4.50; Ta 1.89 2.67 4.53; Ta -3.52 2.50 4.52; Ta 3.53 -2.48 4.52; Mo 3.64 -2.56 -4.42; Mo -3.63 2.58 -4.43; Mo -0.91 -1.26 -6.65; Mo 0.95 1.27 -6.66; Mo -1.82 1.30 -6.65; Mo 1.83 -1.29 -6.65; Mo 5.46 -3.86 -2.20; Mo -5.45 3.86 2.26; Ta -1.56 0.92 7.01; Ta 1.41 -1.15 7.01; Ta 1.17 1.67 7.02; Ta -1.35 -1.94 6.98; Mo -0.04 -3.82 -6.66; Mo 3.66 1.30 -6.65; Ta 4.05 -0.18 7.06; Ta -1.51 3.74 7.08; Mo 2.74 -3.85 -6.65; Mo 4.56 -1.28 -6.67; Ta -4.34 2.78 7.08; Ta 4.09 -3.15 7.08; Mo 0.07 0.03 -8.87; Mo -0.91 2.60 -8.73; Mo 0.85 -2.57 -8.87; Mo -2.70 0.05 -8.90; Ta -0.09 -0.15 9.32; Mo 2.81 -0.04 -8.95; Mo 1.84 2.52 -8.87; Mo 5.45 -3.84 -6.65; Mo -1.88 -2.51 -8.95; Ta 2.61 0.80 9.32; Ta -0.14 2.74 9.33; Ta -2.80 -1.11 9.31; Ta -0.08 -3.04 9.31; Ta -2.86 1.78 9.33; Ta 2.67 -2.08 9.34; Mo -3.65 2.66 -8.87; Mo 3.62 -2.59 -8.90; Ta 2.63 3.70 9.31; Ta -0.89 -0.55 -11.30; Ta 1.76 0.61 -11.32; Ta -0.84 2.45 -11.31; Ta 1.95 -2.26 -11.30; Ta -0.71 -3.43 -11.32; Ta -3.65 1.40 -11.30; Ta 4.62 -1.40 -11.27; Ta 4.70 -4.21 -11.30"}, "notes_on_the_results": {"doubts": ["One added Mo atom has entered the first layer of Ta, so this interface isn't quite sharp, and further mixing wasn't tried."]}, "run_times": ["relaxations with the learned potential PET-MAD, which propose the guest's sites, 3 runs (87 to 128 atoms): 93 to 144 s each on 16 vCPUs (AMD EPYC).", "r²SCAN relaxation, 19 runs (87 to 129 atoms): 177 to 749 s each on 8 vCPUs (AMD EPYC, Intel Xeon).", "r²SCAN single point, with a search for lower electronic states, in the DFT code (128 atoms): 340 s on 16 vCPUs (AMD EPYC).", "r²SCAN single point, with a search for lower electronic states, in the DFT code, 4 runs (87 to 128 atoms): 39 to 68 s each on one H100.", "PBEsol stresses of the perfect crystal, for its lattice, in the DFT code (1 atoms): 5 s on 16 vCPUs (AMD EPYC).", "PBEsol single point, with a search for lower electronic states, in the DFT code (128 atoms): 26 s on one H100.", "PBEsol single point, with a search for lower electronic states, in the DFT code (128 atoms): 144 s on 16 vCPUs (AMD EPYC).", "RPBE stresses of the perfect crystal, for its lattice, in the DFT code (1 atoms): 4 s on 16 vCPUs (AMD EPYC).", "RPBE single point, with a search for lower electronic states, in the DFT code (128 atoms): 25 s on one H200.", "RPBE single point, with a search for lower electronic states, in the DFT code (128 atoms): 100 s on 16 vCPUs (AMD EPYC).", "r²SCAN single point, with a search for lower electronic states, in the DFT code, 8 runs (87 atoms): 814 to 1,903 s each on 8 vCPUs (AMD EPYC, Intel Xeon).", "PBEsol single point, with a search for lower electronic states, in the DFT code, 6 runs (87 to 88 atoms): 321 to 878 s each on 8 vCPUs (AMD EPYC, Intel Xeon).", "RPBE single point, with a search for lower electronic states, in the DFT code, 6 runs (87 to 88 atoms): 315 to 943 s each on 8 vCPUs (AMD EPYC, AMD EPYC 9755, Intel Xeon).", "r²SCAN single point, with a search for lower electronic states, in the DFT code, in which at least one calculation stopped for want of memory, 4 runs (87 atoms): 109 to 2,020 s each on 8 vCPUs (AMD EPYC, Intel Xeon).", "r²SCAN single point, with a search for lower electronic states, in the DFT code (87 atoms): 54 s on one H200."]}